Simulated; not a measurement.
{"formula": "YBiMg2O6", "space_group": "R3", "property": "Seebeck coefficient against doping and temperature", "of": {"carriers": "holes"}, "method": {"name": "Boltzmann equation at a constant relaxation time, on r²SCAN's bands with spin–orbit coupling", "program": "The DFT code and BoltzTraP2 26.3.1", "known_error": "In our only tests with gaps over 1 eV in r²SCAN, on three oxides and TiCoSb, whose gaps reach 2.2 eV, it fell short of all 14 measured coefficients, typically by a third."}, "notes": ["BoltzTraP2 interpolated the bands from 142 k-points that symmetry leaves distinct, and misses further points near the edges by about 3 meV.", "Each mass is that of one parabolic band with as many holes and the same conductivity or Seebeck coefficient.", "The values without an axis are for grains of all orientations side by side.", "While one sign of carrier conducts, the coefficient depends on how the relaxation time changes with energy, and not on its length. The second set of values has scattering in proportion to the density of states, which in doped crystals missed measurements by more, nearly always falling short, and sometimes had the wrong sign.", "Doping only moves the Fermi level in the static crystal's bands, which is crude at 10²¹ per cm³. Phonon drag and polarons are left out, and whether the crystal can be so doped or so heated isn't calculated.", "The remaining notes are on the crystal's structure and ground state.", "The gap in r²SCAN is typically 20 to 30% too narrow, by our tests."], "caution": "Some of these results are doubtful; see the notes after them.", "structure": {"cell": {"a": 5.406, "c": 14.452}, "sites": [["Y", "3a", 0, 0, 0], ["Bi", "3a", 0, 0, 0.4885], ["Mg", "3a", 0, 0, 0.2814], ["Mg", "3a", 0, 0, 0.7844], ["O", "9b", 0.0056, 0.3105, 0.884], ["O", "9b", 0.028, 0.635, 0.0545]], "relaxed_in": "r²SCAN", "starting_structure": "a calculated one from the Alexandria database"}, "values": {"net_doping_per_cm3": [1e+18, 1e+19, 1e+20, 1e+21], "seebeck_coefficient_microvolt_per_K": {"300 K": [831, 632, 434, 236], "600 K": [882, 683, 485, 286], "900 K": [911, 713, 514, 316]}, "seebeck_coefficient_with_scattering_by_density_of_states_microvolt_per_K": {"300 K": [799, 601, 404, 216], "600 K": [879, 680, 482, 286], "900 K": [914, 716, 518, 320]}, "seebeck_coefficient_by_axis_microvolt_per_K": {"a": {"300 K": [829, 630, 432, 232], "600 K": [876, 678, 479, 280], "900 K": [906, 708, 509, 311]}, "c": {"300 K": [835, 636, 438, 242], "600 K": [892, 694, 495, 297], "900 K": [920, 722, 523, 325]}}, "conductivity_over_relaxation_time_1e18_per_ohm_m_s": {"300 K": [0.0041, 0.041, 0.41, 3.9], "600 K": [0.0029, 0.029, 0.29, 2.8], "900 K": [0.0024, 0.024, 0.24, 2.3]}, "conductivity_over_relaxation_time_by_axis_1e18_per_ohm_m_s": {"a": {"300 K": [0.0041, 0.041, 0.41, 3.9], "600 K": [0.0028, 0.028, 0.28, 2.7], "900 K": [0.0022, 0.022, 0.22, 2.2]}, "c": {"300 K": [0.0041, 0.041, 0.41, 3.9], "600 K": [0.0031, 0.031, 0.31, 3.0], "900 K": [0.0027, 0.027, 0.27, 2.6]}}, "fermi_level_below_the_valence_band_top_eV": {"300 K": [-0.19, -0.13, -0.07, -0.01], "600 K": [-0.44, -0.32, -0.2, -0.08], "900 K": [-0.7, -0.52, -0.34, -0.16]}, "conductivity_mass_in_electron_masses": {"300 K": [6.9, 6.9, 6.9, 7.2], "600 K": [9.6, 9.6, 9.7, 9.9], "900 K": [12, 12, 12, 12]}, "seebeck_mass_in_electron_masses": {"300 K": [14, 14, 14, 13], "600 K": [10, 10, 10, 9.8], "900 K": [8.5, 8.5, 8.5, 8.3]}, "highest_power_factor_over_relaxation_time_1e10_W_per_m_K2_s": {"300 K": 22, "600 K": 23, "900 K": 23}, "doping_at_that_power_factor_per_cm3": {"300 K": 1e+21, "600 K": 1e+21, "900 K": 1e+21}, "seebeck_coefficient_at_that_power_factor_microvolt_per_K": {"300 K": 236, "600 K": 286, "900 K": 316}, "gap_of_these_bands_eV": 2.38}, "ground_state": {"method": "r²SCAN", "program": "dft", "energy_above_hull_meV_per_atom": 25, "magnetic_order": "none"}, "notes_on_the_results": {"notes": ["The holes are so heavy that they may hop rather than move in bands, which the calculation assumes.", "The bands have a gap of 2.38 eV, against a gap of 2.36 eV without spin–orbit coupling.", "Within 0.3 eV of their top, the valence bands have maxima at a point near k = (0.38, 0.17, 0.57) (6 valleys, in one spin–orbit branch), at the zone-boundary point k = (0.5, 0, 0.5) (3 valleys, in one spin–orbit branch, 0.01 eV lower), at a point near k = (0.36, 0.13, 0.12) (6 valleys, 0.07 eV lower), at the zone-boundary point k = (0, 0, 1.5) (one valley, 0.15 eV lower) and further off at other points. Here k is in the reciprocal axes of the conventional cell. Valleys with a barrier of under 15 meV between them count as one. Where the coupling parts the spins, a valley that is named for a point may lie beside it.", "The highest power factor is sought among the dopings of 10¹⁷ to 10²¹ per cm³ that give the coefficient the carriers' own sign, and leave the Fermi level within 0.5 eV of the gap. At 300, 600 and 900 K it is still rising at one of those limits."]}, "run_times": {"this_property": ["r²SCAN+SOC single point with band energies, 3 runs (10 atoms, 98 k-points): from 5 s (bands at 8 k-points) to 12 s (bands at 114 k-points) on 16 vCPUs (AMD EPYC), summing to 29 s.", "BoltzTraP2, band interpolation and Boltzmann transport (10 atoms, 22 bands, 142 irreducible k-points): 15 s on 4 vCPUs (AMD EPYC).", "BoltzTraP2, band interpolation and search for valleys (10 atoms, 22 bands, 142 irreducible k-points): 4 s on 4 vCPUs (AMD EPYC).", "Together these used 9.0 vCPU-minutes."]}}